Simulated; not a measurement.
{"fragment": "Al(CH3)Cl", "formula": "AlCH3Cl", "face": "NiAl(100)", "about": "Part of a network of reactions for the thermal atomic layer deposition of NiAl on itself. The slab was cut from the crystal at rev-vdW-DF2's lattice (a = 2.881 Å), and is 8.6 Å thick, with its lowest 57% of atoms held and Al outermost. In rev-vdW-DF2 its surface energy is 26% above that of the lowest face that was tried, (110), at chemical potentials midway between those of the film's equilibria with its two neighbouring solids. In rev-vdW-DF2's tests of this slab with Cl, CO and an adatom, a finer k-mesh than the energies' moved an energy of adsorption by up to 0.02 eV (1.4%), a wider cell (where the site was the same) by 0.007 eV (0.4%), and more held layers by 0.03 eV (1.9%), where the percentages are of those energies' mean size.", "method": "Plane-wave PAW DFT. rev-vdW-DF2 made the structures and vibrations, from starts that learned potentials proposed, and r²SCAN+rVV10, optB88-vdW and RPBE are single points on those structures. optB88-vdW is close kin to rev-vdW-DF2, so their agreement shows little, and RPBE has no dispersion, so it binds large fragments too weakly. A star marks what is adsorbed. Each fragment is alone in its cell on a clean face, where a film that grows is crowded and rough. Energies are electronic, with no zero-point energy unless they say so. The slab is Al48Ni36, with its lowest 48 atoms held, in a cell of 1.00 nm² by 27.5 Å, with a dipole correction. Its k-mesh is 2×2 shifted for structures and 3×3 shifted for energies, which are extrapolated from a Gaussian smearing of 0.2 eV. Each energy had a search for lower electronic states. rev-vdW-DF2's also tested for a magnet, and the other methods have spin only where it found one. Free molecules and solids were relaxed in rev-vdW-DF2 too, in cells and meshes of their own, and each method has one cutoff for them and the slab. Atoms count as bonded within 1.22 times the sum of their covalent radii plus 0.1 Å, and hollows of different stacking aren't told apart. Wavenumbers are with the slab held still, so by the reduced mass the stretch of a bond to one of its atoms is too low, by up to about half where that atom is much the lighter.", "search": "The learned potential PET-MAD relaxed 112 starts, which were made by docking it at random sites. It then tried 64 changes to the lowest. Another learned potential relaxed 144 more starts. DFT relaxed 4 of the proposed structures.", "known_errors": ["Against 9 binding energies of H, O and small molecules on Ru, Rh and Ir, derived from measurements, the mean absolute error was 0.33 eV (29% of the mean size) in rev-vdW-DF2, 0.49 (43%) in r²SCAN+rVV10, 0.33 (29%) in optB88-vdW and 0.29 (25%) in RPBE. In rev-vdW-DF2, all of them were too strong. RPBE's error is mostly that of NH₃ and two alkanes, which it binds too weakly or not at all. In rev-vdW-DF2, 7 differences between them of over 0.2 eV (0.61 on average) were 25% off, and 100% had the right sign. So rev-vdW-DF2 missed our pass mark (0.2 eV and 25%, with differences under 50% off and 85% right in sign). Trends between faces are barely tested. No measured case had a halogen, a precursor or a large ligand, or was on Mo or a compound.", "In all 26 whole reactions that were checked against tabulated enthalpies (of metal halides, carbonyls and RuO₄), all four methods put the way from the gaseous precursor to the film too far uphill, by a mean 1.6 to 1.9 eV a molecule (47% to 57% of the mean size). Their spread doesn't show this error, and how it's shared among the steps is unknown.", "A random 75 early fragments were searched again, about three times as hard and from another seed. In rev-vdW-DF2 that found a state over 0.1 eV lower (3% of a mean formation energy) in 6 of them, by at most 0.8 eV. The larger ones among them had had about 50 to 65 starts on PET-MAD, where later ones have 112."], "first_starts_that_became_something_else_on_PET-MAD": {"AlCl* + CH3*": 7, "Al(CH3)* + Cl*": 1}, "formation_energy_eV": {"reaction": "Al(solid) + CH4(g) + HCl(g) → Al(CH3)Cl* + H2(g)", "rev-vdW-DF2": -2.04, "r²SCAN+rVV10": -2.07, "optB88-vdW": -2.26, "RPBE": -1.48, "range": "0.78 eV, 40% of their mean size (0.22 eV without RPBE)", "signs": "agree"}, "in_rev-vdW-DF2": {"bonded": "Al to 2 Al; Cl to 1 Al", "bonds_to_the_slab_Å": {"Al1–Al(s)": [2.6, 2.67], "Cl6–Al(s)": [2.31]}, "own_bonds_Å": {"Al1–C2": 1.96, "C2–H3": 1.1, "C2–H4": 1.1, "C2–H5": 1.1, "Al1–Cl6": 2.43}, "bader_charge_e": "not given, as its basins were doubtful", "work_function_eV": {"clean": 4.22, "with_it": 4.36}, "largest_move_of_a_slab_atom_Å": 0.12, "poses_and_their_eV_above_it_on_the_structures_mesh": [["Al to 2 Al; Cl to 1 Al", 0.0], ["Al to 4 Al; Cl to 1 Al", 0.04], ["Al to 4 Al; C to 1 Al", 0.33]], "structure_Å": "Al1 0.00 0.00 2.21; C2 -0.42 -0.23 4.12; H3 -0.63 0.74 4.60; H4 0.42 -0.70 4.65; H5 -1.31 -0.86 4.24; Cl6 2.06 1.29 2.32; Al(s) -1.58 0.44 0.10; Al(s) 0.74 -1.26 0.07; Al(s) 2.32 1.17 0.03"}, "run_times": ["a search for a fragment's poses with the learned potential PET-MAD (90 atoms): 464 s on 16 vCPUs (AMD EPYC).", "relaxations with a learned potential, and not DFT (90 atoms): 33 s on one shared H100.", "rev-vdW-DF2 relaxation of a slab, 5 runs (84 to 90 atoms): 53 to 646 s each on 16 vCPUs (AMD EPYC, Intel Xeon).", "rev-vdW-DF2 single point on a slab, with a search for lower electronic states, 4 runs (84 to 90 atoms): 37 to 537 s each on 16 vCPUs (AMD EPYC, Intel Xeon).", "r²SCAN+rVV10 single point on a slab, with a search for lower electronic states, 2 runs (84 to 90 atoms): 130 to 278 s each on 16 vCPUs (AMD EPYC, Intel Xeon).", "optB88-vdW single point on a slab, with a search for lower electronic states, 2 runs (84 to 90 atoms): 57 to 73 s each on 16 vCPUs (AMD EPYC, Intel Xeon).", "RPBE single point on a slab, with a search for lower electronic states, 2 runs (84 to 90 atoms): 44 to 149 s each on 16 vCPUs (Intel Xeon).", "rev-vdW-DF2 force constants of an adsorbate by finite differences in the DFT code (90 atoms): 889 s on 16 vCPUs (Intel Xeon)."]}